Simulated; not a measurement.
{"formula": "SrSiO3", "space_group": "Pm-3m", "property": "point defect", "of": {"defect": "Cl on O's site"}, "method": {"name": "DD-RSH-CAM supercell at one k-point, with the atoms held where r²SCAN left them after a search in PBEsol, and corrected for its size", "program": "VASP 6.6.1, with our DFT code for the band gap and the permittivities, and pydefect 0.10.1 for the correction", "known_error": "Seventeen donors' levels were 0.19 eV from measured ones on average, but the six deeper than 0.1 eV were 0.4 off and the worst 1.7."}, "notes": ["Charges from +1 to −1 were calculated, in a supercell of 80 atoms whose images lie 10.3 Å apart. There, at one mean-value k-point, away from Γ, VASP relaxed seven defect structures with PBEsol, and then, with r²SCAN, the best at each charge that the defect held. A relaxation stops, often at its first step in the second functional, once it is predicted to gain under 4 meV more in the first or 8 meV in the second, and that gain is counted. One that runs out of steps may have up to 50 meV left. The size correction (after Kumagai and Oba) uses a static permittivity of 21.", "Only the nearest neighbours are listed, so longer bonds may be left out.", "In our tests on nine oxides of Zn, Cd or main-group metals, DD-RSH-CAM's gap was always wider than the measured one, by 0.7 eV on average. So this gap may be too wide, and levels may lie nearer one edge or both than is given.", "The remaining notes are on the crystal's structure and ground state.", "The gap in r²SCAN is typically 20 to 30% too narrow, by our tests."], "caution": "Some of these results are doubtful; see the notes after them.", "structure": {"cell": {"a": 3.658}, "sites": [["Sr", "1a", 0, 0, 0], ["Si", "1b", 0.5, 0.5, 0.5], ["O", "3c", 0, 0.5, 0.5]], "relaxed_in": "r²SCAN", "starting_structure": "a calculated one from the Materials Project"}, "values": {"host_band_gap_eV": 6.14, "stable_charges": [1, 0], "transition_levels": [{"charges": "+1/0", "above_valence_band_eV": 5.79, "below_conduction_band_eV": 0.35}]}, "ground_state": {"method": "r²SCAN", "program": "our DFT code", "energy_above_hull_meV_per_atom": 278, "magnetic_order": "none"}, "notes_on_the_results": {"notes": ["VASP then ran DD-RSH-CAM on three of the defect's structures and on the perfect cell, with the atoms held. Those are the states that were stable in r²SCAN or might become so, and the hybrid hasn't tested any other charge. The valence-band top is the perfect cell's highest level, moved by r²SCAN's step from its k-point to the true top, and the gap of 6.1 eV is DD-RSH-CAM's by our DFT code. DD-RSH-CAM's share of exact exchange falls from 100% at short range to 27% at long range, which is the inverse of the crystal's electronic permittivity, and is half way between at 0.3 Å.", "As the Fermi level rises through the gap, the defect's charge goes from +1 to 0. (+1/0) lies 5.79 eV above the valence-band top and 0.35 eV below the conduction-band bottom. No negative state was found to be stable in the gap (though the crossing (0/−1) lies only 0.23 eV inside the conduction band).", "Counting from the valence-band top, the study from r²SCAN's energies, in HSE06's gap of 4.7 eV, has (+1/0) shallow, about 0.011 eV from the conduction-band bottom by a hydrogen-like model.", "At a charge of +1, it has 2 Si at 2.14 Å and 4 Sr at 2.68 Å, where O had 2 Si at 1.83 Å and 4 Sr at 2.59 Å. At a charge of 0, with one unpaired electron and 47% of the atoms' spin on two Si, it has 2 Si at 2.13 Å and 4 Sr at 2.67 Å, where O had 2 Si at 1.83 Å and 4 Sr at 2.59 Å.", "At a charge of −1 the extra electrons spread widely from each of the search's usual starting structures that settled in PBEsol, whose conduction band lies too low. So two distorted starting structures were relaxed again at a k-point where that band lies 0.96 eV higher. None gave a settled structure with those electrons localised in the gap. A DX centre isn't ruled out.", "The remaining notes are on the crystal's structure and ground state.", "The crystal lies 278 meV per atom above another structure of this formula, a measured one (COD 2006166) in space group C2/c."]}, "run_times": {"this_property": ["Our DFT code, r²SCAN DFPT permittivity and Born charges with their ground state (5 atoms, 256 k-points, further k-points of its own for the field's response): 7 s on 4 vCPUs (Intel Xeon Platinum 8259CL).", "Our DFT code, RPA@r²SCAN dielectric matrix at one q-point with its ground state (5 atoms, 3×3×3 k-mesh, 439 empty bands, 150 eV screening cutoff): 4 s on 4 vCPUs (AMD EPYC).", "Our DFT code, DD-RSH-CAM single point (5 atoms, 5×5×5 k-mesh): 7 s on 16 vCPUs (AMD EPYC).", "Our DFT code, DD-RSH-CAM's screened stand-in single point with band energies (5 atoms, 5×5×5 k-mesh, bands at 1 k-point): 9 s on 16 vCPUs (AMD EPYC).", "Our DFT code, r²SCAN single point (5 atoms, 256 k-points): 5 s on 4 vCPUs (Intel Xeon Platinum 8259CL).", "Our DFT code, HSE06 single point with band energies (5 atoms, 5×5×5 k-mesh, bands at 1 k-point): 6 s on 16 vCPUs (AMD EPYC).", "Our DFT code, r²SCAN single point with band energies (5 atoms, 500 k-points, bands at 4 k-points): 5 s on 4 vCPUs (AMD EPYC).", "Our DFT code, r²SCAN DFPT Γ-point phonons, permittivity and Born charges with their ground state (5 atoms, 256 k-points, further k-points of its own for the field's response): 11 s on 4 vCPUs (AMD EPYC).", "pydefect, finite-size charge corrections, 10 runs: 2 s each on 4 vCPUs (Intel Xeon), summing to 20 s.", "Its runs, timed or not, include those on the perfect crystal, and the semilocal search for the defect's structures."]}}